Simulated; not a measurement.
{"formula": "InAl3P4", "space_group": "P-43m", "property": "a dopant's or impurity's charge states, levels and formation energy", "of": {"defect": "Ce on In's site"}, "series": ["Guests on In's site in InAl3P4 (P-43m)", "Ce on In's site in different crystals"], "results": {"r²SCAN": {"method": {"name": "r²SCAN supercell at one k-point, searched from several starting structures in PBEsol, corrected for its size, and set against HSE06's band edges, with the energies of the states that are stable or nearly so from a larger supercell of 96 atoms", "program": "VASP 6.6.1 for the supercells and the alignment of the band edges, and our DFT code for the host's permittivities, gap in HSE06 and competing phases, with our own scripts for the search, the relaxations and the size correction", "known_error": "Levels of a 4f shell weren't checked against measurement. In r²SCAN, Eu's lay 1.1 and 2.9 eV nearer the valence band, in two crystals, than an empirical model of spectra puts them. Formation energies were checked only for 8 interstitial 3d metals in Si, and were 0.43 eV (16%) from measured ones on average, and mostly too low.", "formation_energies": "They are VASP's, all lowered by 0.01 eV, which is our DFT code's difference from it on single points at a charge of 0, each with its own elements. That is because VASP's PAW files here are lighter."}, "values": {"host_band_gap_in_HSE06_eV": 2.4, "stable_charges": [1, 0], "transition_levels": [{"charges": "+1/0", "above_valence_band_eV": 0.6, "below_conduction_band_eV": 1.8}], "formation_energy_with_fermi_level_at_valence_band_top_eV": {"+2": 2.31, "+1": 2.04, "0": 2.64, "-1": 5.31}, "formation_energy_with_fermi_level_in_mid_gap_eV": 2.64, "growth_for_these_energies": {"favours_the_defect": "most", "chemical_potentials_from_elements_at_0_K_eV": {"Ce": -2.81, "In": 0.0}, "in_equilibrium_with": ["the phases into which the crystal would decompose, in its place", "solid InP from the Materials Project", "solid CeP from the Materials Project"]}, "unpaired_electrons": {"+1": 0, "0": 1}}, "bader_charges": {"method": "Bader's partition of r²SCAN's density in our DFT code, on VASP's structures and spins, in units of e. They are usually much smaller than formal charges.", "by_the_cell's_charge": {"+1": {"guest": 1.73, "atom_that_it_replaces": 0.95, "nearest_neighbours": [{"element": "P", "count": 4, "mean_charge": -1.94, "in_the_perfect_crystal": -1.89}]}, "0": {"guest": 1.65, "atom_that_it_replaces": 0.95, "nearest_neighbours": [{"element": "P", "count": 4, "mean_charge": -2.06, "in_the_perfect_crystal": -1.89}]}}}, "second_code": {"method": "Our DFT code repeated the stable states in r²SCAN as single points on VASP's structures and spins, with its own PAW files and its own energies of the elements. It then searched each for a lower electronic state, with the spin free and the atoms held. The structures, the band edges, any change in a larger supercell and any hydrogen-like estimate are taken from the first calculation, so those aren't checked.", "levels_above_valence_band": {"(+1/0)": {"VASP_eV": 0.6, "dft_eV": 0.59, "difference_as_percent_of_the_gap": -0.7}}, "formation_energy_from_the_elements_in_mid_gap": {"VASP_eV": -0.16, "dft_eV": -0.17, "difference_as_percent": -4.4}, "search_by_charge": {"+1": "It found no state more than 0.05 eV lower.", "0": "It found no state more than 0.05 eV lower."}}, "g0w0": {"method": "Our DFT code ran G₀W₀ from r²SCAN, without spin–orbit coupling, on the host's own cell, with a k-mesh of 3×3×3, and on the defect's closed shells, with the supercell's 48 sites and one k-point. A closed shell's quasiparticle gives the level with the atoms held, and our own code corrects that for the cell's size, taking its charge as a point. VASP's energy of the relaxation that follows is added where an electron leaves, and subtracted where one arrives. A level that takes several electrons at once is the mean of its steps. These levels weren't converged in the cell's size or checked against measurements, and a d or f level can depend strongly on the functional from which G₀W₀ starts.", "host's_gap_eV": 2.68, "levels": {"(+1/0)": {"r²SCAN's_level_as_percent_of_HSE06's_gap": 25, "doubt": "Our DFT code warned of this quasiparticle, or it mixes several of r²SCAN's orbitals.", "G₀W₀'s_level_above_its_valence_band_eV": 0.73, "as_percent_of_its_gap": 27, "steps": [{"from_charge": 1, "to_charge": 0, "G₀W₀'s_level_with_the_atoms_held_eV": 0.86, "r²SCAN's_relaxation_energy_eV": 0.18, "change_in_a_larger_supercell_eV": 0.05}]}}}}, "HSE06": {"method": {"name": "HSE06 supercell at one k-point, with the atoms relaxed from where r²SCAN left them after a search in PBEsol, and corrected for its size, with r²SCAN's changes of energy in a larger supercell of 96 atoms", "program": "Our DFT code, after the semilocal runs in VASP 6.6.1, with our own scripts for the search, the relaxations and the size correction", "known_error": "Levels of a 4f shell weren't checked against measurement. In r²SCAN, Eu's lay 1.1 and 2.9 eV nearer the valence band, in two crystals, than an empirical model of spectra puts them."}, "values": {"host_band_gap_eV": 2.4, "stable_charges": [1, 0], "transition_levels": [{"charges": "+1/0", "above_valence_band_eV": 0.01, "below_conduction_band_eV": 2.39}]}}, "DD-RSH-CAM": {"method": {"name": "DD-RSH-CAM supercell at one k-point, with the atoms relaxed from where r²SCAN left them after a search in PBEsol, and corrected for its size, with r²SCAN's changes of energy in a larger supercell of 96 atoms", "program": "Our DFT code, after the semilocal runs in VASP 6.6.1, with our own scripts for the search, the relaxations and the size correction", "known_error": "Levels of a 4f shell weren't checked against measurement. In r²SCAN, Eu's lay 1.1 and 2.9 eV nearer the valence band, in two crystals, than an empirical model of spectra puts them."}, "values": {"host_band_gap_eV": 2.55, "stable_charges": [1, 0], "transition_levels": [{"charges": "+1/0", "above_valence_band_eV": 0.07, "below_conduction_band_eV": 2.48}]}}}, "formation_energy_from_the_elements_in_mid_gap": {"about": "The guest comes from its element at 0 K, and any atom that it replaces returns to its own, so no compound limits their chemical potentials. The Fermi level is in the middle of HSE06's gap, and each method has its own lowest charge there. The elements have r²SCAN's structures and magnetic orders in each method, but for weak moments and moves worth under 0.05 eV, and any change that r²SCAN found in a larger supercell is added in each. Unless it's noted otherwise, the r²SCAN and rev-vdW-DF2 values are VASP's, shifted by our DFT code's difference from it on single points in r²SCAN. The HSE06 value comes from the same code and supercells as its levels, with no dispersion forces. The rev-vdW-DF2 value comes from single points in VASP on r²SCAN's structures and spins, at each charge within 0.5 eV of the lowest in r²SCAN. HSE06's and rev-vdW-DF2's formation energies haven't been checked against measurements. HSE06's value rests on elemental Ce, and a hybrid is poorly suited to a metal with partly filled d bands.", "r²SCAN": {"program": "VASP, shifted towards our DFT code", "charge": 0, "energy_eV": -0.17}, "HSE06": {"program": "our DFT code", "charge": 0, "energy_eV": -1.06, "by_charge_with_fermi_level_at_valence_band_top_eV": {"+1": -1.07, "0": -1.06}}, "rev-vdW-DF2": {"program": "VASP, shifted towards our DFT code", "charge": 0, "energy_eV": 0.29}, "agreement": {"on_the_sign": "they disagree", "spread_eV": 1.35, "spread_as_percent_of_the_mean_size": 266}}, "explaining_quantities": {"about": "These are for the first supercell, and the charges that came out stable, except those whose energy is only an estimate. Each functional relaxes from the last one's structure, and stops once it's predicted to gain under 8 meV more (16 in r²SCAN, after its first step), so distances may be a few hundredths of an Å off its own minimum, or still the last one's. One k-point can split bonds that should be equal, by as much as 6% for a soft centre in a narrow gap, and so a splitting of that size doesn't show a real distortion. A guest's move off its site may be false too. Orbitals are Kohn–Sham ones at the supercell's one k-point, which misses the band edges, and count from that functional's own valence-band top with no correction for the cell's charge, so they aren't transition levels. The nearest atoms needn't all be bonded.", "host_band_edges_on_r²SCAN's_structure_with_the_mean_potentials_aligned": {"r²SCAN": {"valence_band_top_eV": 0.0, "conduction_band_bottom_eV": 2.06}, "HSE06": {"valence_band_top_eV": -0.28, "conduction_band_bottom_eV": 2.12}}, "host_static_permittivity_in_r²SCAN_principal_values": [10.2, 10.2, 10.2], "r²SCAN": {"moments_and_shares": "within VASP's atomic spheres", "nearest_atoms_of_the_replaced_atom_Å": {"P": [2.52, 2.52, 2.52, 2.52]}, "by_charge": {"+1": {"nearest_atoms_Å": {"P": [2.65, 2.66, 2.67, 2.67]}, "guest_off_its_site_Å": 0.06, "largest_move_of_a_host_atom_Å": 0.17, "the_cell's_moment_μB": 0, "highest_filled_orbital": {"eV": -0.39, "percent_on_the_guest": 17}, "lowest_empty_orbital": {"eV": 0.41, "percent_on_the_guest": 98}}, "0": {"nearest_atoms_Å": {"P": [2.72, 2.72, 2.73, 2.74]}, "guest_off_its_site_Å": 0.04, "largest_move_of_a_host_atom_Å": 0.23, "the_cell's_moment_μB": 1, "moment_on_the_guest_μB": 0.94, "highest_filled_orbital": {"eV": 0.97, "percent_on_the_guest": 98}, "lowest_empty_orbital": {"eV": 1.94, "percent_on_the_guest": 100}}}}, "HSE06": {"moments_and_shares": "Hirshfeld's and Voronoi's, in our DFT code", "nearest_atoms_of_the_replaced_atom_Å": {"P": [2.52, 2.52, 2.52, 2.52]}, "by_charge": {"+1": {"nearest_atoms_Å": {"P": [2.64, 2.64, 2.65, 2.66]}, "guest_off_its_site_Å": 0.05, "largest_move_of_a_host_atom_Å": 0.16, "the_cell's_moment_μB": 0, "highest_filled_orbital": {"eV": -0.48, "percent_on_the_guest": 6}, "lowest_empty_orbital": {"eV": 1.17, "percent_on_the_guest": 85}}, "0": {"nearest_atoms_Å": {"P": [2.73, 2.74, 2.74, 2.74]}, "guest_off_its_site_Å": 0.04, "largest_move_of_a_host_atom_Å": 0.24, "the_cell's_moment_μB": 1, "moment_on_the_guest_μB": 1.0, "highest_filled_orbital": {"eV": -0.15, "percent_on_the_guest": 57}, "lowest_empty_orbital": {"eV": 2.77, "percent_on_the_guest": 6}}}}, "DD-RSH-CAM": {"moments_and_shares": "Hirshfeld's and Voronoi's, in our DFT code", "nearest_atoms_of_the_replaced_atom_Å": {"P": [2.52, 2.52, 2.52, 2.52]}, "by_charge": {"+1": {"nearest_atoms_Å": {"P": [2.63, 2.63, 2.64, 2.64]}, "guest_off_its_site_Å": 0.03, "largest_move_of_a_host_atom_Å": 0.13, "the_cell's_moment_μB": 0, "highest_filled_orbital": {"eV": -0.51, "percent_on_the_guest": 4}, "lowest_empty_orbital": {"eV": 2.24, "percent_on_the_guest": 75}}, "0": {"nearest_atoms_Å": {"P": [2.74, 2.74, 2.75, 2.76]}, "guest_off_its_site_Å": 0.04, "largest_move_of_a_host_atom_Å": 0.25, "the_cell's_moment_μB": 1, "moment_on_the_guest_μB": 1.01, "highest_filled_orbital": {"eV": -0.2, "percent_on_the_guest": 8}, "lowest_empty_orbital": {"eV": 2.92, "percent_on_the_guest": 6}}}}}, "structure": {"host": {"relaxed_in": "r²SCAN", "relaxed_by": "our DFT code", "cell": {"a": 5.579}, "sites": [["In", "1a", 0, 0, 0], ["Al", "3c", 0, 0.5, 0.5], ["P", "4e", 0.261, 0.261, 0.261]], "starting_structure": "an ordered model of a disordered alloy, made by putting other elements into a structure from the Materials Project or the Crystallography Open Database and relaxing it with the learned potential PET-OMat"}, "defect_in_r²SCAN": {"supercell_vectors_Å": [[-5.579, -5.579, 5.579], [-5.579, 5.579, 5.579], [-5.579, 0.0, -11.159]], "the_16_nearest_atoms_from_the_guest_by_charge_Å": {"+1": [["P", 1.55, 1.5, 1.54], ["P", -1.55, 1.48, -1.57], ["P", 1.5, -1.59, -1.54], ["P", -1.53, -1.59, 1.5], ["Al", -0.01, 2.78, 2.81], ["Al", 2.83, 2.78, -0.02], ["Al", -2.84, 2.77, -0.02], ["Al", -2.83, -0.06, 2.79], ["Al", -0.01, 2.77, -2.85], ["Al", 2.82, -0.07, 2.81], ["Al", 2.81, -0.06, -2.83], ["Al", 0.0, -2.88, 2.8], ["Al", 2.81, -2.88, -0.01], ["Al", -2.84, -0.07, -2.85], ["Al", -2.83, -2.88, -0.03], ["Al", -0.02, -2.88, -2.84]], "0": [["P", 1.59, 1.55, 1.58], ["P", -1.58, 1.54, -1.59], ["P", -1.56, -1.62, 1.55], ["P", 1.55, -1.62, -1.57], ["Al", 0.01, 2.79, 2.82], ["Al", -2.82, -0.06, 2.8], ["Al", -2.83, 2.79, -0.02], ["Al", 2.83, 2.79, 0.01], ["Al", -0.01, 2.79, -2.83], ["Al", 2.82, -0.05, -2.81], ["Al", 2.82, -0.03, 2.82], ["Al", -2.82, -0.03, -2.83], ["Al", 2.82, -2.87, -0.01], ["Al", -2.82, -2.87, 0.0], ["Al", 0.0, -2.87, 2.82], ["Al", 0.0, -2.87, -2.83]]}}}, "notes": {"on all the methods": ["Charges from +2 to −3 were calculated, in a supercell of 48 atoms whose images lie 9.7 Å apart. There, at one mean-value k-point, away from Γ, VASP relaxed 41 defect structures with PBEsol, and then, with r²SCAN, the best at each charge that the defect held. A relaxation stops, often at its first step in the second functional, once it is predicted to gain under 4 meV more in the first or 8 meV in the second (16 after its first step), and that gain is counted. One that runs out of steps may have up to 50 meV left. The size correction (after Kumagai and Oba) uses a static permittivity of 10.2. Of the structures in PBEsol, 16 began from random distortions, at charges of +2, +1, 0 and −1. Where PBEsol left other forms near the best there, the lowest few were relaxed in r²SCAN too. Last, four in PBEsol began from the best structure of a nearby charge. That stage found no clearly lower state that is counted.", "Only the nearest neighbours are listed, so longer bonds may be left out.", "Every value leaves out spin–orbit coupling, which in r²SCAN narrows the host's gap by 0.04 eV (2%).", "The host was relaxed with its symmetry kept. On a coarser k-mesh that both codes took, VASP's gap with the supercell's PAW files differs from our DFT code's in HSE06 by +0.001 eV (+0.1%), and in DD-RSH-CAM by +0.004 eV (+0.1%).", "DD-RSH-CAM's share of exact exchange comes from the electronic permittivity in r²SCAN, and wasn't made self-consistent. Fitted to the screening in the random-phase approximation on r²SCAN's bands, its inverse range is 1.23 Å⁻¹.", "The search can still miss a lower structure. In 91 settled defects of a random sample, twelve further random starting structures at each charge that they held lowered the least energy at some Fermi level by over 0.1 eV in 11, in r²SCAN's first supercell. The median of those falls was 0.4 eV (17% of the gap), and the largest 1.9 eV. Counting unstable charges too, 27 of 424 states fell by over 0.1 eV. This record's values include no such further random structures.", "To scale any error here, 0.1 eV is 4.2% of this crystal's gap in HSE06. The tests and other runs of ours that the methods' notes cite mostly used earlier builds of the programs."], "on r²SCAN": ["Aligned by the mean electrostatic potential, HSE06's valence-band top lies 0.28 eV below r²SCAN's, and its conduction-band bottom 0.06 eV above r²SCAN's, whose gap is 2.06 eV with the supercell's settings. Unless it is said below, a deep level stays put while those edges move, so its depth changes by that edge's shift.", "With r²SCAN, VASP also relaxed the states that are stable or nearly so in a larger supercell, of 96 atoms whose images lie 13.7 Å apart, and corrected them likewise. That changed their energies by −0.03 eV at +1 and +0.02 eV at 0. One more state was run in that cell, but at a charge of −1, a carrier that was held in the first cell didn't stay localised there by our test, which can be too strict, so its energy is less sure. One more state was run in that cell, but at a charge of +2, a carrier that was held in the first cell didn't stay localised there by our test, which can be too strict, so its energy is less sure. The results include those changes, while the structures and the relaxation that follows a capture are the first cell's. Any other charge takes the change of the nearest one that was repeated. Counting from the valence-band top, the first cell alone gave (+1/0) at 0.55 eV.", "No negative state was found to be stable in the gap (though the crossing (0/−1) lies only 0.27 eV inside the conduction band).", "At a charge of +1, it has 4 P at 2.66 Å, where In had 4 P at 2.52 Å. At a charge of 0, with one unpaired electron and 96% of the atoms' spin on one Ce, it has 4 P at 2.73 Å, where In had 4 P at 2.52 Å.", "These energies put the crystal 12 meV per atom above its competing phases of other formulas, which is within the functional's error, so it is taken as level with them, which narrows the chemical potentials' range or fixes them.", "At a charge of +1 the defect can capture an electron from the conduction-band bottom, which frees 1.80 eV. Of that relaxation, 0.05 eV is the correction for the cell's size, mostly for the ions' polarisation beyond it. The motion and its forces are only those within the cell. By the forces that set off that motion, the phonons' mean energy is 44 meV, and so the Huang–Rhys factor is 4.1. That makes the band 0.21 eV wide at half its height in the cold, and 0.25 eV at 300 K. The two states' parabolas cross 3.6 eV up, which is the classical barrier to capture without light. Any error in HSE06's gap passes into these energies. Stiff modes rule the phonons' mean energy, so the Huang–Rhys factor is a lower bound. This isn't the light of a transition within Ce's own d or f shells, which wasn't calculated. In our tests of an earlier version of this method in GaN, emission peaks were 0.15 to 0.9 eV too low, or 4 to 26% of its gap.", "Where Ce has a partly filled d or f shell, its levels are less sure, since r²SCAN misplaces such a shell. Spin–orbit coupling is left out, though it is strong in the f shell of Ce.", "With the Fermi level at the valence-band top, the formation energy is 8.45 eV at a charge of −2 and 12.12 eV at −3. By these runs those charges are never stable, and in a larger cell the defect may not keep them.", "HSE06 often makes so wide a gap too narrow, by a few tenths of an eV or, in the widest, by over 2 eV, so levels may lie further from one edge or both than is given, and one just inside the true gap may be missed. The edges' error also passes into the formation energies of charged states, and of those with a shallow or localised carrier.", "The chemical potentials rest on energies at 0 K in r²SCAN, by our DFT code, of the elements, the host and any competing phases, each relaxed within its symmetry and searched for lower magnetic states in small cells. Those phases were picked from lists of known and predicted crystals by earlier calculations and learned potentials' estimates, so one may have been missed. Unmeasured cells that seem to be only the host with a little of the guest weren't counted.", "The formation energy depends only on the difference between the two chemical potentials, and other pairs may give the same."], "on HSE06": ["Our DFT code then relaxed the perfect cell and six of the defect's structures in HSE06, on the same lattice. The perfect cell's atoms moved by up to 0.01 Å, which gained 0.00 eV, and the defect's structures were given the same moves beforehand. The valence-band top and the gap of 2.40 eV are HSE06's by our DFT code for the crystal's own cell, whose atoms were relaxed likewise, but on a k-mesh and with its symmetry kept. That hardly changed the gap.", "At each structure's end our DFT code searched for a lower electronic state, with the net spin free. The atoms were held in that search, so it can miss a state that is lower only once they have moved. For the states that count it found none more than 0.03 eV lower.", "With r²SCAN, VASP also relaxed the states that are stable or nearly so in a larger supercell, of 96 atoms whose images lie 13.7 Å apart, and corrected them likewise. That changed their energies by −0.03 eV at +1 and +0.02 eV at 0. One more state was run in that cell, but at a charge of −1, a carrier that was held in the first cell didn't stay localised there by our test, which can be too strict, so its energy is less sure. One more state was run in that cell, but at a charge of +2, a carrier that was held in the first cell didn't stay localised there by our test, which can be too strict, so its energy is less sure. HSE06 wasn't run in that cell, and its energies at those charges are given the same changes. Any other charge takes the change of the nearest one that was repeated.", "As the Fermi level rises through the gap, the defect's charge goes from +1 to 0. (+1/0) lies 0.01 eV above the valence-band top and 2.39 eV below the conduction-band bottom. No negative state was found to be stable in the gap (though the crossing (0/−1) lies only 0.32 eV inside the conduction band).", "Counting from the valence-band top, the study from r²SCAN's energies, in the same gap, has (+1/0) at 0.60 eV.", "At a charge of +1, it has 4 P at 2.65 Å, where In had 4 P at 2.52 Å. At a charge of 0, with one unpaired electron and 96% of the atoms' spin on one Ce, it has 4 P at 2.74 Å, where In had 4 P at 2.52 Å.", "In HSE06 some of the charge is in a band at a charge of −3, so that state is left out.", "The defect's own relaxation in HSE06 gained 0.10 eV at +2, 0.01 eV at +1, 0.00 eV at 0, 0.03 eV at −1 and 0.04 eV at −2.", "Where Ce has a partly filled d or f shell, its levels are less sure, since its starting structures and spins come from semilocal functionals, and a hybrid too can misplace such a shell. Spin–orbit coupling is left out, though it is strong in the f shell of Ce.", "The level (+1/0) lies so near the valence-band top that the charge +1 may not be stable. HSE06 often makes so wide a gap too narrow, by a few tenths of an eV or, in the widest, by over 2 eV, so levels may lie further from one edge or both than is given, and one just inside the true gap may be missed."], "on DD-RSH-CAM": ["Our DFT code then relaxed the perfect cell and six of the defect's structures in DD-RSH-CAM, on the same lattice. The perfect cell's atoms hardly moved. The valence-band top and the gap of 2.55 eV are DD-RSH-CAM's by our DFT code for the crystal's own cell, whose atoms were relaxed likewise, but on a k-mesh and with its symmetry kept. That hardly changed the gap. DD-RSH-CAM's share of exact exchange falls from 100% at short range to 13% at long range, which is the inverse of the crystal's electronic permittivity, and is half way between at 0.4 Å.", "At each structure's end our DFT code searched for a lower electronic state, with the net spin free. The atoms were held in that search, so it can miss a state that is lower only once they have moved. At a charge of −3 the state that counts is that search's, with two unpaired electrons, and lies 1.68 eV below the state with no net spin from which the search began, which is part of its gain on relaxing.", "With r²SCAN, VASP also relaxed the states that are stable or nearly so in a larger supercell, of 96 atoms whose images lie 13.7 Å apart, and corrected them likewise. That changed their energies by −0.03 eV at +1 and +0.02 eV at 0. One more state was run in that cell, but at a charge of −1, a carrier that was held in the first cell didn't stay localised there by our test, which can be too strict, so its energy is less sure. One more state was run in that cell, but at a charge of +2, a carrier that was held in the first cell didn't stay localised there by our test, which can be too strict, so its energy is less sure. DD-RSH-CAM wasn't run in that cell, and its energies at those charges are given the same changes. Any other charge takes the change of the nearest one that was repeated.", "As the Fermi level rises through the gap, the defect's charge goes from +1 to 0. (+1/0) lies 0.07 eV above the valence-band top and 2.48 eV below the conduction-band bottom. No negative state was found to be stable in the gap (though the crossing (0/−1) lies only 0.23 eV inside the conduction band).", "Counting from the valence-band top, the study from r²SCAN's energies, in HSE06's gap of 2.4 eV, has (+1/0) at 0.60 eV. That puts (+1/0) 1.80 eV below HSE06's conduction-band bottom.", "At a charge of +1, it has 4 P at 2.64 Å, where In had 4 P at 2.52 Å. At a charge of 0, with one unpaired electron and 99% of the atoms' spin on one Ce, it has 4 P at 2.75 Å, where In had 4 P at 2.52 Å.", "The defect's own relaxation in DD-RSH-CAM gained 0.14 eV at +2, 0.02 eV at +1, 0.00 eV at 0, 0.02 eV at −1, 0.04 eV at −2 and 1.80 eV at −3.", "Where Ce has a partly filled d or f shell, its levels are less sure, since its starting structures and spins come from semilocal functionals, and a hybrid too can misplace such a shell. Spin–orbit coupling is left out, though it is strong in the f shell of Ce.", "The level (+1/0) lies so near the valence-band top that the charge +1 may not be stable."]}, "run_times": ["HSE06 single point, with a search for lower states, in our DFT code (48 atoms): 54 s on 8 vCPUs (AMD EPYC).", "HSE06 relaxation, with a search for lower states, in our DFT code, 7 runs (48 atoms): 34 to 2,105 s each on 8 vCPUs (AMD EPYC, Intel Xeon).", "HSE06 band edges of the host in our DFT code, 2 runs (8 atoms): 5 to 9 s each on 16 vCPUs (AMD EPYC).", "HSE06 relaxation of the host's own cell in our DFT code (8 atoms): 13 s on 8 vCPUs (AMD EPYC).", "DD-RSH-CAM single point, with a search for lower states, in our DFT code (48 atoms): 67 s on 8 vCPUs (AMD EPYC).", "DD-RSH-CAM relaxation, with a search for lower states, in our DFT code, 7 runs (48 atoms): 33 to 2,422 s each on 8 vCPUs (AMD EPYC).", "DD-RSH-CAM band edges of the host in our DFT code, 2 runs (8 atoms): 6 to 10 s each on 16 vCPUs (AMD EPYC).", "DD-RSH-CAM relaxation of the host's own cell in our DFT code (8 atoms): 36 s on 8 vCPUs (Intel Xeon).", "HSE06 single point of a reference in our DFT code, 2 runs (1 atoms): 15 s each on 8 vCPUs (AMD EPYC).", "r²SCAN single point, with a search for lower states, in our DFT code, 3 runs (48 atoms): 22 to 83 s each on 8 vCPUs (AMD EPYC).", "r²SCAN single point of a reference in our DFT code, 2 runs (1 atoms): 4 to 9 s each on 8 vCPUs (AMD EPYC, Intel Xeon).", "G₀W₀ of the host in our DFT code (8 atoms): 8 s on 16 vCPUs (Intel Xeon).", "G₀W₀ of a doped supercell in our DFT code (48 atoms): 37 s on 16 vCPUs (Intel Xeon)."]}